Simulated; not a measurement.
{"formula": "Ba3YNb2O9", "space_group": "P-3m1", "property": "altermagnetism and spin splitting", "method": {"name": "r²SCAN", "program": "dft", "known_error": "Its classing of a given order agreed with a second analysis for all 137 antiferromagnets in our tests, so it is as sure as the calculated order and structure."}, "notes": ["These values belong to the calculated collinear order, which may well not be the real one, and another order would have others.", "The remaining notes are on the crystal's structure and ground state.", "Without a U, r²SCAN can turn an insulating oxide or halide with moments into a metal.", "r²SCAN can give a metal moments that are too large, or that the real one lacks, and can choose the wrong order."], "caution": "The crystal's structure or ground state is in some doubt; see the notes after the results.", "structure": {"cell": {"a": 5.917, "c": 7.263}, "sites": [["Ba", "1a", 0, 0, 0], ["Ba", "2d", "1/3", "2/3", 0.3304], ["Y", "1b", 0, 0, 0.5], ["Nb", "2d", "1/3", "2/3", 0.8366], ["O", "3e", 0.5, 0, 0], ["O", "6i", 0.1752, 0.8248, 0.6813]], "relaxed_in": "r²SCAN", "starting_structure": "a calculated one from the Alexandria database"}, "values": {"is_altermagnet": false, "largest_spin_moment_within_a_sphere_μB": 0.16}, "ground_state": {"method": "r²SCAN", "program": "dft", "energy_above_hull_meV_per_atom": 13, "magnetic_order": "antiferromagnetic", "kind_of_order_is_decided_in_this_method": false}, "notes_on_the_results": {"notes": ["In the calculated order, spins are parallel out to 5.92 Å, and opposed in all of the Nb–Nb pairs at 5.97 Å and in none at 7.23 Å. The real crystal's pattern can be another.", "It isn't an altermagnet, since a translation takes one spin's atoms to the other's, which makes the two spins' bands the same at every k-point. None of the orders that were searched is one.", "The remaining notes are on the crystal's structure and ground state.", "The magnetic order is undecided, since the lowest states are too close to rank with confidence.", "The ground state's Fermi level lies about 0.4 eV above a gap of about 3.1 eV, with 2 electrons between them for every 30 atoms."]}}